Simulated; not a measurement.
{"formula": "Au5Ge2Sb2", "space_group": "C2/m", "property": "Mössbauer parameters", "of": {"nucleus": "197Au"}, "method": {"name": "r²SCAN", "program": "dft", "known_error": "Those of linear gold(I) were 11 to 38% too small, and those of square-planar gold(III) up to 1.9 mm/s off, most of all where the measured one is near zero."}, "notes": ["Spin–orbit coupling is left out, which can move the gradients at and beside Au and Sb. In our tests it moved some heavy elements' by next to nothing, and Bi's in Bi₂Se₃ by over half.", "The line was fitted to shifts from −1.47 to +2.45 mm/s, so one outside that range may be further off."], "values": {"sites": {"Au1": {"isomer_shift_mm_per_s": null, "quadrupole_splitting_mm_per_s": 2.33, "Vzz_1e21_V_per_m2": 22.0, "asymmetry": 0.11, "Vzz_axis": "at 84° to its shortest bond (to Ge)"}, "Au2": {"isomer_shift_mm_per_s": null, "quadrupole_splitting_mm_per_s": -1.84, "Vzz_1e21_V_per_m2": -16.8, "asymmetry": 0.45, "Vzz_axis": "along b"}, "Au3": {"isomer_shift_mm_per_s": null, "quadrupole_splitting_mm_per_s": 2.09, "Vzz_1e21_V_per_m2": 19.5, "asymmetry": 0.25, "Vzz_axis": "at 78° to its shortest bond (to Ge)"}}}, "structure": {"cell": {"a": 12.719, "b": 4.612, "c": 7.132, "beta": 105.06}, "sites": [["Au", "2a", 0, 0, 0], ["Au", "4i", 0.1812, 0, 0.4979], ["Au", "4i", 0.3863, 0, 0.0584], ["Ge", "4i", 0.1852, 0, 0.8618], ["Sb", "4i", 0.4259, 0, 0.6245]], "relaxed_in": "r²SCAN", "starting_structure": "a calculated one from the Alexandria database"}, "ground_state": {"method": "r²SCAN", "program": "dft", "energy_above_hull_meV_per_atom": 101, "magnetic_order": "none"}, "notes_on_the_results": {"notes": ["The parameters are for atoms at rest. Velocities are for the γ ray of 77.3 keV. The splitting has the sign of eQVzz, for the ground level's tabulated quadrupole moment Q of +547 mb (Stone, IAEA, INDC(NDS)-0833, 2021). A site's number counts its element's sites in the structure's order.", "At Au1 the isomer shift comes out as +0.96 mm/s.", "At Au2 the isomer shift comes out as +2.37 mm/s.", "At Au3 the isomer shift comes out as +3.14 mm/s.", "By Löwdin's projections in the DFT code, Au1's d orbitals hold 9.72 electrons, and dxy + dx²−y² − (dxz + dyz)/2 − dz² is −0.10, with z along the axis of Vzz; Au2's d orbitals hold 9.66 electrons, and dxy + dx²−y² − (dxz + dyz)/2 − dz² is +0.05, with z along the axis of Vzz; Au3's d orbitals hold 9.59 electrons, and dxy + dx²−y² − (dxz + dyz)/2 − dz² is −0.11, with z along the axis of Vzz. These counts move charge from anions to cations, so they compare only between sites with like neighbours, and to about 0.03 electron. A positive imbalance makes Vzz more positive, but uneven p orbitals, which aren't counted, often outweigh it.", "The isomer shift is against a source in Pt, from the density at the nucleus by a straight line that is fitted to the measured shifts of 12 sites. It misses those by nearly a fifth of their range, so the shift isn't given as a value."]}, "run_times": {"this_property": ["r²SCAN single point with electric field gradients (9 atoms, 2,160 k-points): 56 s on 16 vCPUs (Intel Xeon).", "r²SCAN single point with electric field gradients on a coarser k-mesh as a check (9 atoms, 972 k-points): 2.4 min on 4 vCPUs (Intel Xeon).", "r²SCAN single point (9 atoms, 512 k-points): 17 s on 16 vCPUs (AMD EPYC).", "Together these used 29 vCPU-minutes."]}}